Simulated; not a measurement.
{"formula": "Ra2CrPaO6", "space_group": "Fm-3m", "property": "effective masses", "method": {"name": "r²SCAN+U without spin–orbit coupling or phonons, as the bare bands' conductivity masses, averaged over each edge's carriers at 300 K", "program": "The DFT code and BoltzTraP2 26.3.1", "known_error": "We have no test on magnets or on bands as narrow as its electrons', whose masses depend strongly on the functional and the U, and whose real carriers often hop as small polarons."}, "notes": ["The distance to the next band is the least at one k-point, among the states within 0.1 eV of the edge.", "The masses are averaged over magnetic domains.", "The moments are held in their order, which a real crystal may have lost at 300 K. Another order, even of nearly the same energy, can halve or double a heavy mass.", "Values are capped at 50 mₑ. A heavier mass is only rough, and the interpolation's noise can make it far too light.", "These masses can depend strongly on the U, and with the same U two codes differed by a quarter in one of our tests. Real carriers in such a crystal may hop as small polarons, which are left out.", "In reality an actinide's 5f bands are much changed by spin–orbit coupling and by correlation, which are left out, so the figures for any edge that is made of them are only a rough guide.", "The remaining notes are on the crystal's structure and ground state.", "Nearly all the compounds of Ra from which the hull is built are copies of like elements' compounds, so a missing competing phase is likelier than usual.", "Few compounds of Pa have been made, so a missing competing phase is likelier than usual.", "In our tests on oxides, the gap in r²SCAN with a U missed measured ones by 0.5 eV on average, and was about as often too wide as too narrow.", "r²SCAN+U can choose the wrong magnetic order, or give one to a crystal that really has none."], "values": {"electron_mass_mₑ": "over 50", "electron_density_of_states_mass_mₑ": 30, "effective_density_of_conduction_states_at_300_K_per_cm3": 4e+21, "distance_to_the_next_conduction_band_of_its_spin_eV": 0.01, "hole_mass_mₑ": 2.6, "hole_density_of_states_mass_mₑ": 3.5, "effective_density_of_valence_states_at_300_K_per_cm3": 1.6e+20, "distance_to_the_next_valence_band_of_its_spin_eV": 0.25}, "structure": {"cell": {"a": 8.456}, "sites": [["Ra", "8c", 0.25, 0.25, 0.25], ["Cr", "4a", 0, 0, 0], ["Pa", "4b", 0.5, 0.5, 0.5], ["O", "24e", 0.2417, 0, 0]], "relaxed_in": "r²SCAN+U (U = 1 eV on Cr)", "starting_structure": "a guess, made by putting other elements into another crystal's structure, with its cell estimated from like compounds, by learned potentials and a fit to DFT's volumes"}, "ground_state": {"method": "r²SCAN+U", "program": "dft", "energy_above_hull_meV_per_atom": 0, "magnetic_order": "antiferromagnetic"}, "notes_on_the_results": {"notes": ["Electrons: 86 mₑ in all directions. Their density-of-states mass, with all bands and valleys, is 29.5 mₑ. At the edge's own wavevector, the next band of its spin lies 0.04 eV higher. Among the states within 0.1 eV of the edge, that vertical distance falls to about 0.01 eV.", "The magnetic cell is twice as large as the crystal's primitive cell. That folds the bands, so the next band can be the same one, brought from another wavevector."]}, "run_times": {"this_property": ["r²SCAN+U single point with band energies, 4 runs (20 atoms, 216 k-points, spin-polarised): from 46 s (bands at 30 k-points) to 2.2 min (bands at 320 k-points) on 16 vCPUs (Intel Xeon), summing to 6.4 min.", "BoltzTraP2, band interpolation and Boltzmann transport (20 atoms, 16 bands, 129 irreducible k-points): 4 s on 4 vCPUs (AMD EPYC).", "Together these used 1.7 vCPU-hours."]}}